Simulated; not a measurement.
{"material": "amorphous Al₇₀Si₃₀ oxynitride with 25% N", "nominal_atomic_percent": {"Al": 28.38, "N": 14.86, "O": 44.59, "Si": 12.16}, "how_its_cells_were_made": "The learned potential PET-MAD-S 1.6 cooled 6 melts of about 101 atoms (starting temperature 3800 to 4100 K) at 83 to 90 K/ps, with its pressure corrected to DFT's, to 45% of their starting temperature, and then to 300 K in a few ps. VASP, in r²SCAN+rVV10 without spin, then relaxed each glass's atoms and volume at 0 K. Springs kept the hot anions from pairing. So fast a quench leaves more disorder than a real glass has, and the composition may really crystallise or unmix.", "cell": "Number 4 of 6. One cell's values scatter about the glass's.", "atoms_in_the_cell": {"Al": 29, "N": 15, "O": 45, "Si": 12}, "structure": {"method": "A learned potential's quench, last relaxed in r²SCAN+rVV10 by our DFT code.", "cubic_cell_side_angstrom": 10.389, "positions_angstrom": {"Al": [[7.48, 4.39, 5.79], [0.95, 5.53, 6.73], [4.82, 8.79, 5.43], [6.28, 7.77, 2.5], [3.8, 1.56, 9.46], [0.25, 3.99, 1.57], [5.0, 3.62, 7.27], [6.29, 6.84, 5.67], [6.03, 5.58, 0.37], [8.76, 1.84, 2.93], [7.7, 8.08, 9.57], [9.93, 3.98, 4.55], [2.71, 2.42, 1.72], [8.86, 9.18, 2.25], [5.49, 10.13, 0.63], [5.99, 2.42, 0.95], [9.57, 2.85, 7.65], [0.06, 5.04, 9.23], [8.71, 6.63, 1.75], [2.47, 5.55, 0.85], [8.25, 1.29, 5.5], [6.74, 1.72, 8.47], [3.16, 0.15, 3.95], [8.32, 3.5, 10.26], [7.07, 5.3, 8.26], [4.54, 9.16, 8.54], [2.64, 3.1, 4.63], [3.73, 1.35, 6.84], [0.98, 0.38, 8.34]], "N": [[5.27, 8.36, 1.06], [3.86, 7.57, 9.04], [2.5, 7.36, 1.23], [7.22, 1.56, 4.07], [4.19, 2.95, 5.7], [6.98, 5.88, 1.98], [2.21, 0.69, 5.57], [9.74, 0.85, 4.55], [7.7, 3.04, 1.69], [4.94, 2.03, 8.13], [8.26, 8.16, 0.88], [8.73, 8.64, 8.06], [0.12, 5.59, 5.06], [1.22, 9.18, 7.44], [4.06, 9.88, 6.95]], "O": [[4.95, 10.28, 4.31], [7.55, 6.0, 6.63], [2.44, 1.41, 8.33], [8.37, 2.34, 8.84], [1.38, 1.43, 1.24], [7.46, 0.63, 7.02], [5.57, 0.89, 2.02], [8.82, 3.11, 5.98], [9.19, 0.57, 1.73], [10.04, 5.6, 1.59], [3.02, 8.73, 5.0], [1.64, 5.33, 9.79], [2.64, 5.85, 6.98], [0.13, 6.64, 7.88], [7.14, 9.43, 2.97], [0.39, 9.23, 1.71], [6.72, 8.71, 6.02], [6.79, 3.68, 7.29], [4.08, 2.44, 0.59], [0.35, 4.12, 7.69], [4.3, 5.79, 0.6], [9.98, 8.11, 5.69], [6.46, 1.08, 10.17], [3.04, 1.9, 3.36], [5.81, 5.05, 5.26], [8.07, 4.48, 4.08], [4.94, 5.18, 8.06], [10.11, 3.48, 0.0], [2.02, 4.05, 1.74], [5.6, 3.76, 3.09], [0.05, 1.37, 7.12], [6.71, 6.59, 9.44], [5.64, 7.54, 4.15], [4.11, 10.26, 9.89], [8.62, 4.95, 9.13], [1.18, 7.64, 3.56], [9.05, 7.56, 3.33], [6.41, 3.93, 10.15], [3.28, 4.63, 4.03], [4.8, 7.26, 6.58], [1.0, 2.96, 5.21], [0.1, 0.17, 9.78], [10.05, 3.13, 2.99], [2.73, 9.69, 2.54], [6.38, 9.2, 8.65]], "Si": [[4.74, 4.13, 4.45], [2.47, 9.49, 6.34], [1.78, 8.41, 2.28], [3.91, 6.45, 7.75], [10.28, 7.15, 4.41], [7.4, 9.36, 7.33], [6.26, 0.39, 3.44], [0.61, 1.33, 5.5], [0.27, 0.34, 0.95], [3.97, 7.49, 0.37], [10.2, 8.14, 7.32], [7.14, 4.31, 2.71]]}}, "density": {"method": "The volume that VASP's r²SCAN+rVV10 gave after the learned potential's quench.", "known_error": "It was 4% from the measured density (root mean square) in 45 oxide glasses and dense films.", "g_per_cm3": 3.04}, "thermal_conductivity": {"method": "Calculated by the harmonic theory of Allen and Feldman, in r²SCAN+rVV10 without spin, by our plane-wave PAW DFT code. That relaxed the cell's atoms again at its volume, to 0.003 eV/Å, and found its force constants by perturbation theory, at 500 eV and Γ. They were interpolated to 4×4×4 wavevectors, with the long-ranged forces of the Born charges. A mode's diffusivity sums its couplings to the others by the heat flux, and we gave that sum's delta function a Gaussian's standard deviation of 1.6 meV, which is four spacings of the lower half of the modes. The modes have Bose–Einstein statistics, and the structure is frozen at every temperature. Anharmonicity, the long free paths of sound waves, any electrons' heat and a film's interfaces are left out.", "known_error": "It usually reads low, and it failed its check on films. For about 55 bulk oxide glasses at room temperature, it gave a median 0.8 of the measured value, and 0.65 to 1.1 for eight in ten. About a quarter of those were measured as diffusivities, which we multiplied by our own heat capacities. For 19 oxide and nitride films the median was 0.8 too, but that range was 0.5 to 1.6, and it predicted the changes between one laboratory's films no better than assuming none. In–Zn and In–Ga–Zn oxides read 0.45 to 0.75, and no oxide of Hf or Zr could be checked. Other temperatures are nearly unchecked, and the cold values can be much lower still, as Si₃N₄'s was at 100 K.", "at_300_k_w_per_m_k": 1.31, "along_x_y_and_z_at_300_k_w_per_m_k": [1.26, 1.25, 1.4], "by_temperature_w_per_m_k": {"100 K": 0.501, "150 K": 0.793, "200 K": 1.02, "250 K": 1.18, "300 K": 1.31, "400 K": 1.47, "500 K": 1.56, "600 K": 1.62}}, "dielectric_response": {"method": "Perturbation theory in r²SCAN+rVV10 by our DFT code, on a shifted 2×2×2 mesh, with the ions' part from the harmonic modes at Γ. One soft mode can dominate that part in a cell.", "known_error": "These weren't themselves checked against measurements. In 356 oxide cells both constants were a median 2% above those of a method in VASP, whose static constant erred by about 25% against measured oxides. That one was 1.6 to 1.8 times too high for five of nine films with much La or Zr, and only 0.4 to 0.6 of the four highest measured constants, those of Nb₂O₅, SrTa₂O₆, LaLuO₃ and a bismuth borate.", "electronic_dielectric_constant": 3.07, "static_dielectric_constant": 8.37, "mean_born_charges_e": {"Al": 2.76, "N": -2.18, "O": -1.9, "Si": 3.18}}, "run_times": ["r²SCAN+rVV10 relaxation, perturbation theory with a field and Allen–Feldman sums in our DFT code (101 atoms): 346 s on 16 vCPUs (AMD EPYC)."]}